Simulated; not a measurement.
{"material": "amorphous SiO₂/largely crystalline HfO₂ with an oxide layer of 50% Dy and 50% Ra, at 3.6×10¹⁴ cations/cm²", "family": "thinner and thicker dipole layers between amorphous silica and largely crystalline hafnia", "design": {"dopant": "Ra", "codopant": "Dy", "share": 50, "cations": 4}, "added_cations_1e14_per_cm2": {"Dy": 1.81, "Ra": 1.81}, "method": "Learned potentials made this structure. NEP89 quenched the two films, and PET-MAD relaxed them, and then, with every mass set to 25 u, melted the middle of the stack at 5000 K, held it at 3200 K for 4.5 ps, cooled it to 1400 K in 9 ps and then to 100 K, and relaxed it. r²SCAN in our DFT code at 500 eV (PAW, Γ point, dipole correction) then relaxed it for up to 12 steps, towards 0.12 eV/Å. Atoms tagged 0 stayed where the potentials put them, and those tagged 2 moved as one body. The undoped stacks' and crystalline oxides' values were calculated beforehand in our DFT code, with the same PAW files. A threshold shift is the vacuum step of a blank, which is the same stack with a layer of HfO₂, less this stack's. The learned potential is poor for open 4f shells, so it melted Y in place of Dy, and only the DFT relaxation tells the two apart. There Dy is trivalent, with its 4f electrons held in the core, so their levels are left out of the gap. The blank's layer has as many cations as this one. What HSE06 adds to the blank is taken from a blank with eight. No cell was tested for whether bonds still join the silica to the hafnia.", "check_against_measurements": "At this dose the method failed its check. With La, Al and Y, mean shifts from the blank were 0.165 V off, where predicting no shift gives 0.166, though the three came out in the measured order. From the stack with no layer, which wasn't the check's zero, they were 0.05 V off. The measured values were interpolated or scaled from other doses, and the other elements and quantities are unchecked at this one. Measured with Dy alone, in other stacks: about −0.25 V from a 1 nm cap, of which an unknown share reached the interface (Van Elshocht et al., Journal of Vacuum Science and Technology B 27, 209, 2009). No measured shift was compared for Ra.", "limits": "There is no silicon channel, gate metal or fixed charge, and the layer was put at the interface by hand. The potentials have no explicit long-range electrostatics. PET-MAD's energies favour large dipoles more than r²SCAN's do, so it probably exaggerates differences between layers. The slab's free faces can set its gap. The melt's height is fixed by an assumed volume for each oxide, which the added thickness mostly repeats.", "note": "This is one small glass. Its step scatters from glass to glass by 0.6 to 1.2 V, depending on the layer, so only the mean of many is a prediction. A state's shares are as our DFT code divides it among the atoms, and another division would give other shares.", "caution": "Some of these results are doubtful; see the notes after them.", "zero_of_the_shifts": "The blank only adds HfO₂ to HfO₂, which should shift nothing, yet its vacuum step lies 0.21 ± 0.05 V from that of the stack with no layer, for an unknown cause. So the zero of these shifts is unsure by about that much, and those from the blank were mostly more negative than the measured ones.", "threshold_shift_of_all_cells_V": {"mean": -0.518, "standard_error": 0.079, "cells": 128, "mean_from_the_stack_with_no_layer": -0.305}, "r2SCAN": {"vacuum_step_hafnia_less_silica_eV": -1.698, "slab_gap_eV": 4.389, "highest_filled_state_shares": {"O": 0.95, "Si": 0.0, "Hf": 0.04, "Ra": 0.0, "Dy": 0.0}, "lowest_empty_state_shares": {"O": 0.4, "Si": 0.0, "Hf": 0.6, "Ra": 0.0, "Dy": 0.0}, "threshold_shift_V": 0.327, "largest_force_left_eV_per_angstrom": 0.097, "dopants": {"Dy": {"effective_coordination_number": 5.22, "oxygen_bond_angstrom": 2.221, "share_of_its_oxygens_on_Si": 0.45, "share_of_its_oxygens_on_Hf": 0.73}, "Ra": {"effective_coordination_number": 6.09, "oxygen_bond_angstrom": 2.826, "share_of_its_oxygens_on_Si": 0.58, "share_of_its_oxygens_on_Hf": 0.58}}, "Si_O_Si_bridges": 43, "oxygens_on_one_Si": 10, "O_O_bonds": 0}, "structure_from_the_learned_potentials": {"cell_angstrom": [10.5, 10.5, 28.0], "elements": "O O O O O O O O O Si O O Si Si O Si Si Si O O O O O O O Si O O O O O Si O O O O O O O O O O Si Si Si O Si O O O Si O O O Si Si O O Si Si Si O Si O Si Si O O Si O Si Si O Hf O O O O O O O Hf Hf O O O Hf Hf O Hf O O O Hf Hf O Hf O O O Hf O O O O O O Hf O O O O Hf O O Hf O Hf Hf O O O O Hf O Hf O O O O O Hf O Hf Hf O Hf Hf O Hf O Hf O O Ra O Ra O Dy O Dy O O", "tags": "100100010010101110101101110110001101111000110010000000101110111110110000222121121221112121122211111112121211212221111122122112111222221221222122111111111", "positions_angstrom": [[2.897, 2.225, 10.305], [7.977, 2.748, 6.885], [0.426, 9.484, 7.467], [2.019, 0.15, 12.84], [2.584, 2.646, 5.757], [4.185, 0.449, 6.218], [9.515, 9.741, 5.28], [1.459, 5.798, 9.748], [2.039, 4.202, 7.783], [7.746, 1.691, 8.08], [10.051, 10.018, 12.194], [6.371, 1.012, 7.623], [2.285, 0.958, 9.514], [0.568, 9.525, 5.84], [1.422, 2.652, 15.015], [5.289, 5.04, 9.723], [1.737, 5.89, 11.314], [9.56, 9.828, 8.255], [5.413, 0.582, 10.149], [1.297, 8.131, 5.343], [8.613, 5.936, 10.233], [3.115, 10.084, 9.649], [8.597, 4.931, 5.643], [8.47, 5.609, 12.957], [7.52, 2.075, 9.65], [3.465, 3.244, 11.408], [0.085, 3.268, 6.255], [10.143, 7.146, 18.202], [5.522, 6.192, 10.84], [8.351, 9.051, 7.499], [9.152, 0.88, 8.085], [5.559, 10.349, 6.876], [6.336, 2.474, 14.784], [0.284, 6.247, 11.943], [2.138, 6.81, 7.519], [0.902, 0.746, 10.354], [9.629, 9.191, 9.727], [6.608, 1.911, 12.132], [2.362, 4.447, 11.769], [9.245, 4.48, 8.227], [2.243, 1.184, 7.909], [7.773, 6.522, 7.594], [9.141, 6.384, 11.709], [4.588, 7.298, 11.621], [9.147, 3.828, 6.719], [1.614, 5.299, 5.46], [6.349, 1.309, 13.613], [8.038, 7.598, 5.258], [1.598, 0.23, 5.507], [6.657, 4.666, 8.854], [1.607, 3.85, 6.265], [4.051, 5.562, 8.777], [10.165, 6.702, 6.623], [6.602, 9.758, 5.736], [6.809, 1.11, 10.744], [1.216, 6.734, 6.184], [3.787, 2.742, 12.899], [4.95, 7.323, 13.17], [4.683, 9.732, 9.627], [2.69, 1.112, 6.34], [0.059, 2.244, 14.231], [2.953, 6.932, 11.601], [8.984, 9.357, 11.2], [4.896, 8.611, 10.745], [0.747, 0.572, 11.981], [8.066, 5.465, 8.775], [4.791, 3.801, 10.643], [7.674, 10.276, 11.053], [8.619, 6.443, 6.221], [5.19, 9.317, 8.108], [2.451, 5.576, 8.531], [8.099, 9.102, 5.887], [5.68, 3.952, 20.925], [4.211, 7.453, 22.312], [2.915, 2.206, 22.688], [7.33, 7.327, 16.968], [5.357, 9.202, 22.738], [4.212, 2.23, 18.811], [6.447, 5.602, 15.226], [8.21, 3.954, 20.735], [0.208, 1.992, 12.657], [6.797, 5.702, 21.216], [1.546, 2.205, 21.213], [4.154, 9.315, 18.45], [7.024, 9.197, 19.141], [1.702, 9.122, 19.11], [1.548, 9.204, 21.21], [3.335, 4.119, 18.631], [0.108, 2.202, 22.739], [8.001, 0.391, 18.62], [7.027, 0.58, 16.873], [2.916, 9.207, 22.685], [2.914, 5.708, 22.686], [4.21, 0.452, 22.315], [0.714, 5.72, 17.24], [9.292, 1.808, 17.704], [8.207, 1.723, 15.662], [1.665, 2.217, 18.959], [7.058, 2.224, 19.071], [10.077, 1.064, 15.274], [8.267, 7.637, 18.608], [2.961, 7.454, 20.728], [3.828, 0.982, 16.502], [5.355, 5.702, 22.738], [7.601, 3.69, 16.725], [8.165, 5.705, 22.692], [4.527, 7.116, 16.759], [8.326, 5.044, 14.826], [0.43, 3.955, 20.926], [7.677, 0.5, 14.142], [0.432, 7.455, 20.925], [0.109, 9.204, 22.738], [9.461, 7.454, 22.318], [1.879, 7.476, 16.895], [9.268, 9.475, 17.946], [8.36, 3.759, 18.586], [4.682, 4.196, 16.965], [3.126, 0.511, 18.439], [4.209, 3.952, 22.316], [8.211, 0.454, 20.733], [10.197, 4.105, 18.001], [8.167, 2.206, 22.693], [8.212, 7.453, 20.734], [0.763, 2.358, 17.181], [1.924, 5.745, 19.029], [6.798, 2.204, 21.218], [1.387, 0.339, 17.155], [2.033, 4.1, 17.014], [9.254, 3.233, 14.503], [2.96, 0.454, 20.729], [5.682, 0.454, 20.926], [9.463, 0.453, 22.317], [0.432, 0.454, 20.922], [1.546, 5.706, 21.212], [5.923, 5.818, 17.232], [5.357, 2.203, 22.742], [6.798, 9.204, 21.215], [0.656, 8.984, 17.528], [5.684, 7.453, 20.925], [9.46, 3.953, 22.319], [8.166, 9.206, 22.691], [3.395, 7.478, 18.487], [2.958, 3.954, 20.731], [0.108, 5.704, 22.74], [3.922, 5.164, 14.357], [7.378, 5.602, 18.905], [6.112, 8.725, 15.045], [5.087, 0.331, 13.751], [5.503, 2.229, 17.059], [4.542, 5.795, 18.93], [3.161, 1.165, 14.284], [8.64, 7.927, 11.861], [9.885, 5.798, 15.722]]}, "structure_after_r2SCAN": {"cell_angstrom": [10.5, 10.5, 28.0], "elements": "O O O O O O O O O Si O O Si Si O Si Si Si O O O O O O O Si O O O O O Si O O O O O O O O O O Si Si Si O Si O O O Si O O O Si Si O O Si Si Si O Si O Si Si O O Si O Si Si O Hf O O O O O O O Hf Hf O O O Hf Hf O Hf O O O Hf Hf O Hf O O O Hf O O O O O O Hf O O O O Hf O O Hf O Hf Hf O O O O Hf O Hf O O O O O Hf O Hf Hf O Hf Hf O Hf O Hf O O Ra O Ra O Dy O Dy O O", "tags": "100100010010101110101101110110001101111000110010000000101110111110110000222121121221112121122211111112121211212221111122122112111222221221222122111111111", "positions_angstrom": [[2.825, 2.245, 10.315], [7.977, 2.748, 6.885], [0.426, 9.484, 7.467], [2.153, 0.06, 12.807], [2.584, 2.646, 5.757], [4.185, 0.449, 6.218], [9.515, 9.741, 5.28], [1.451, 5.715, 9.749], [2.039, 4.202, 7.783], [7.746, 1.691, 8.08], [10.133, 10.025, 12.206], [6.371, 1.012, 7.623], [2.309, 0.948, 9.504], [0.568, 9.525, 5.84], [1.712, 2.722, 14.905], [5.284, 5.016, 9.709], [1.783, 5.906, 11.295], [9.56, 9.828, 8.255], [5.476, 0.583, 10.163], [1.297, 8.131, 5.343], [8.629, 5.979, 10.21], [3.18, 10.107, 9.658], [8.597, 4.931, 5.643], [8.551, 5.619, 12.91], [7.553, 2.102, 9.635], [3.481, 3.236, 11.393], [0.085, 3.268, 6.255], [10.516, 7.366, 18.032], [5.502, 6.149, 10.839], [8.351, 9.051, 7.499], [9.152, 0.88, 8.085], [5.559, 10.349, 6.876], [6.587, 2.601, 14.696], [0.328, 6.3, 11.9], [2.138, 6.81, 7.519], [0.943, 0.633, 10.318], [9.627, 9.189, 9.726], [6.674, 2.02, 12.081], [2.469, 4.505, 11.809], [9.245, 4.48, 8.227], [2.243, 1.184, 7.909], [7.773, 6.522, 7.594], [9.19, 6.414, 11.673], [4.579, 7.295, 11.572], [9.147, 3.828, 6.719], [1.614, 5.299, 5.46], [6.543, 1.403, 13.572], [8.038, 7.598, 5.258], [1.598, 0.23, 5.507], [6.657, 4.666, 8.854], [1.607, 3.85, 6.265], [4.051, 5.562, 8.777], [10.165, 6.702, 6.623], [6.602, 9.758, 5.736], [6.861, 1.149, 10.743], [1.216, 6.734, 6.184], [3.872, 2.677, 12.842], [4.932, 7.321, 13.114], [4.738, 9.744, 9.632], [2.69, 1.112, 6.34], [0.369, 2.292, 14.103], [2.947, 7.015, 11.47], [9.046, 9.4, 11.211], [4.981, 8.599, 10.715], [0.888, 0.511, 11.954], [8.066, 5.465, 8.775], [4.792, 3.742, 10.568], [7.734, 10.325, 11.111], [8.619, 6.443, 6.221], [5.19, 9.317, 8.108], [2.451, 5.576, 8.531], [8.099, 9.102, 5.887], [6.095, 4.183, 20.769], [4.626, 7.684, 22.156], [3.33, 2.436, 22.531], [7.693, 7.589, 16.795], [5.772, 9.433, 22.582], [4.593, 2.456, 18.708], [6.785, 5.769, 15.145], [8.625, 4.185, 20.579], [0.487, 2.015, 12.531], [7.212, 5.933, 21.06], [1.961, 2.436, 21.056], [4.521, 9.566, 18.385], [7.429, 9.424, 19.007], [2.06, 9.347, 18.945], [1.962, 9.435, 21.054], [3.728, 4.35, 18.476], [0.523, 2.433, 22.583], [8.402, 0.604, 18.47], [7.391, 0.756, 16.768], [3.331, 9.438, 22.529], [3.329, 5.939, 22.53], [4.625, 0.683, 22.159], [1.086, 5.939, 17.092], [9.697, 2.005, 17.551], [8.534, 1.81, 15.494], [2.053, 2.449, 18.821], [7.451, 2.452, 18.92], [10.351, 1.068, 15.058], [8.642, 7.871, 18.428], [3.375, 7.685, 20.572], [4.13, 1.278, 16.403], [5.77, 5.932, 22.582], [8.024, 3.813, 16.53], [8.58, 5.936, 22.535], [4.882, 7.421, 16.628], [8.635, 5.098, 14.808], [0.845, 4.186, 20.77], [7.931, 0.639, 13.98], [0.846, 7.686, 20.769], [0.524, 9.435, 22.582], [9.876, 7.685, 22.162], [2.232, 7.692, 16.734], [9.651, 9.684, 17.799], [8.727, 3.984, 18.41], [5.102, 4.41, 16.889], [3.493, 0.744, 18.304], [4.624, 4.182, 22.16], [8.626, 0.685, 20.577], [10.584, 4.322, 17.888], [8.582, 2.437, 22.536], [8.627, 7.684, 20.577], [1.144, 2.582, 17.06], [2.29, 5.962, 18.874], [7.213, 2.435, 21.062], [1.746, 0.558, 16.994], [2.419, 4.328, 16.834], [9.608, 3.324, 14.374], [3.375, 0.685, 20.573], [6.097, 0.685, 20.77], [9.878, 0.683, 22.16], [0.847, 0.685, 20.766], [1.96, 5.936, 21.056], [6.246, 6.137, 17.097], [5.772, 2.434, 22.586], [7.213, 9.434, 21.059], [1.022, 9.202, 17.351], [6.099, 7.684, 20.768], [9.875, 4.184, 22.163], [8.581, 9.437, 22.534], [3.754, 7.74, 18.318], [3.373, 4.185, 20.575], [0.522, 5.935, 22.584], [4.236, 5.054, 14.326], [7.756, 5.823, 18.734], [6.747, 8.598, 14.429], [5.344, 0.359, 13.753], [5.879, 2.414, 16.953], [4.897, 6.056, 18.798], [3.38, 1.084, 14.231], [8.68, 7.962, 11.869], [10.214, 5.939, 15.588]]}, "notes_on_the_results": {"known_limit": "Where our DFT code holds a lanthanide's 4f shell in the core, it uses pslibrary's PAW files with an added f projector. That projector was set by agreement with VASP, so a repeat in VASP isn't wholly independent. "}, "run_times": ["melt and quench of 2 cells with the learned potential PET-MAD, 64 runs (153 atoms): 2,595 to 5,361 s each on 4 vCPUs (AMD EPYC, Intel Xeon).", "r²SCAN relaxation in our DFT code, 128 runs (153 atoms): 208 to 2,687 s each on 16 vCPUs (AMD EPYC, Intel Xeon).", "HSE06 single point in our DFT code, 4 runs (153 atoms): 413 to 945 s each on 16 vCPUs (AMD EPYC, Intel Xeon)."]}